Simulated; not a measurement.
{"reaction": "LaMe3 + NH3 → LaMe2(NH2) + CH4", "what": "Exchange of Me in trimethyllanthanum with NH3, in the gas", "ligands": {"Me": "methyl", "NH2": "amido"}, "about": "Each species is calculated as one uncharged molecule in vacuum, in its lowest form found, whatever its form in a real solid, liquid or vapour. Molecules are chosen to fill series, and some have never been made.", "series": ["Exchange of Me in MMe3 with NH3, in the gas", "Exchange of X in LaX3 with NH3, in the gas"], "method": {"program": "The DFT code, in Gaussian basis sets, with all electrons and scalar relativity (X2C).", "structures": "Shapes, conformers and spins were searched with the learned potential OrbMol-v2. The lowest few of each spin were then relaxed in PBE0-D3(BJ), which also gave the harmonic vibrations. That used x2c-TZVPPall on C and H, and the energies' basis on other atoms.", "energies": "Single points on those structures, each with a search for lower electronic states, in x2c-TZVPPall (quadruple zeta from K on) with added diffuse functions, and with no counterpoise correction. Open shells are unrestricted, and so is a singlet where that lowers it. Each species has the spin that is lowest in ωB97M-V, which is the main method. ωB97M(2) is a double hybrid.", "CCSD(T)": "On restricted Hartree–Fock orbitals, in x2c-TZVPPall, plus MP2's change on going to x2c-QZVPPall with added diffuse functions. Hf to Hg instead have cc-pwCVTZ-PP and cc-pwCVQZ-PP, with core potentials. The valence is correlated, with any shells just under it, and the rest is frozen. It isn't extrapolated to a complete basis.", "thermal_terms": "An ideal gas at 1 bar, of rigid rotors with PBE0-D3(BJ)'s unscaled harmonic vibrations. The entropy of modes under about 100 cm⁻¹ is damped by Grimme's formula. Only one conformer counts, so entropies and free energies of floppy molecules are rough. All the methods share these terms, and the spin–orbit shift.", "charges_and_bond_orders": "Intrinsic charges and spin populations come from the DFT code's own form of intrinsic atomic orbitals, and bond orders are Wiberg–Mayer indices in similar orbitals.", "spin_orbit_coupling": "Its shift is that of self-consistent two-component PBE0, in a triple-zeta basis with spin–orbit core potentials on heavy atoms. A light degenerate radical has its first-order lowering instead, and a free F, Cl or Br atom has its hydride's shift plus that lowering (an atom's from the DFT code's built-in PBE atom)."}, "check_against_measurements": "This reaction counts as unchecked, as the check had too few cases like it. On 30 measured exchange enthalpies (nearly all the mean, per ligand, of replacing all of a centre's halides, methyls or hydrides with HF or water), ωB97M-V is off by a mean of 5 kJ/mol (11%), and passes the marks that were set beforehand.", "check_of_the_search": "Of 139 random reactions that were searched again, with 2.5 times the effort and other random starts, 0 of 263 species and 2 of 32 saddles came out over 4 kJ/mol lower. The largest fall in a barrier was 41 kJ/mol (13%). The reaction enthalpies moved by a mean of 0.1 kJ/mol (0.04%). That leaves out 1 whose repeat hadn't ended.", "products_less_reactants": {"enthalpy_at_298_K_kJ_per_mol": {"ωB97M-V": -121.0, "PBE0-D3(BJ)": -115.6, "r²SCAN-D4": -119.2, "ωB97M(2)": -122.5, "CCSD(T)": -119.6}, "agreement": "The 5 values agree on its sign. They span 7 kJ/mol, or 6% of ωB97M-V's.", "its_parts_kJ_per_mol": {"ωB97M-V electronic energy": -122.4, "spin–orbit shift": 0.0, "PBE0-D3(BJ) zero-point energy": 2.7, "heating to 298 K": -1.3}, "PBE0-D3(BJ)_entropy_at_298_K_J_per_mol_K": -6, "ωB97M-V_Gibbs_energy_at_1_bar_kJ_per_mol": {"298 K": -119, "500 K": -118, "700 K": -117}, "D3(BJ)_dispersion's_part_of_PBE0's_value_kJ_per_mol": 1.2}, "barrier": {"path": "One step, in the reactant's spin, in which one molecule of the co-reactant binds to the centre, and passes a hydrogen to the leaving ligand's donor atom. No other mechanism was searched, and one may be faster. Any complex of the two reactants isn't calculated here. Where a Lewis acid meets a base such as NH3 or H2O, the barrier from their complex can be higher by 100 kJ/mol or more.", "search": "It's the lowest found in 16 tries with the learned potential OrbMol-v2, refined in PBE0-D3(BJ). Only the potential's own saddle, which lies close by, was followed downhill to both sides.", "check_against_measurements": "This kind of step is unchecked, as the check had no such case. A check on 9 measured activation energies (of β-hydride elimination from alkyls of B, Al and Ga, and of the decay of SiH4, Si2H6 and GeH4) missed its marks, as only 5 gave a saddle in PBE0. With ωB97M-V added for such saddles, 9 of the same cases give one, and ωB97M-V is off by a mean of 10 kJ/mol (6.3%), and most on Si2H6, whose saddle lies under its products. Its changes between like molecules are 83% off, and too few are clear for a verdict.", "notes": ["The saddle lies below the separate reactants, which first bind to each other."], "from_the_separate_reactants_to_the_saddle_without_tunnelling": {"enthalpy_at_298_K_kJ_per_mol": {"ωB97M-V": -42.9, "PBE0-D3(BJ)": -49.7, "r²SCAN-D4": -50.9, "ωB97M(2)": -43.0, "CCSD(T)": -41.1}, "agreement": "The 5 values agree on its sign. They span 10 kJ/mol, or 23% of ωB97M-V's.", "its_parts_kJ_per_mol": {"ωB97M-V electronic energy": -35.9, "spin–orbit shift": 0.1, "PBE0-D3(BJ) zero-point energy": -2.3, "heating to 298 K": -4.8}, "PBE0-D3(BJ)_entropy_at_298_K_J_per_mol_K": -147, "ωB97M-V_Gibbs_energy_at_1_bar_kJ_per_mol": {"298 K": 1, "500 K": 31, "700 K": 61}, "D3(BJ)_dispersion's_part_of_PBE0's_value_kJ_per_mol": -7.4}, "saddle_in_PBE0-D3(BJ)": {"imaginary_wavenumber_cm⁻¹": 1294, "breaking": [{"bond": "N–H", "length_Å": 1.302, "order": 0.44}, {"bond": "La–C", "length_Å": 2.657, "order": 0.4}], "forming": [{"bond": "C–H", "length_Å": 1.481, "order": 0.38}, {"bond": "La–N", "length_Å": 2.441, "order": 0.57}], "moving_hydrogen's_intrinsic_charge_e": 0.26, "centre's_intrinsic_charge_e": 1.3, "atoms_Å": "La 0.000 0.000 0.000; C 1.599 0.306 -2.100; H 1.395 1.387 -2.126; H 2.496 0.157 -1.479; H 1.901 0.042 -3.116; C -1.484 1.946 0.413; H -1.167 2.842 -0.140; H -1.541 2.238 1.471; H -2.516 1.743 0.090; C 1.144 -0.951 1.987; H 0.886 -0.438 2.924; H 2.239 -0.905 1.899; H 0.897 -2.012 2.134; N -0.505 -1.478 -1.876; H 0.504 -0.691 -2.113; H -0.191 -2.435 -1.982; H -1.205 -1.318 -2.591"}}, "rates": {"method": "Transition-state theory for this one path, with no tunnelling or recrossing, for a free precursor molecule in 100 Pa of the co-reactant. It's capped where the step or its reverse would outrun the collisions of hard spheres 5 Å across. Where the two bind by over about 90 kJ/mol, most of the precursor can be held as their complex, and reacts more slowly than this. It's the forward rate alone, in the high-pressure limit, so a small molecule at a reactor's pressure can be far slower, and a surface far faster. The rates aren't checked against measurements, and an error of 10 kJ/mol changes one 8-fold at 300 °C. The methods share their entropies, whose error can be tenfold too, and isn't in the spread.", "200 °C": {"log10_of_the_rate_per_s": {"ωB97M-V": 7.0, "PBE0-D3(BJ)": 7.0, "r²SCAN-D4": 7.0, "ωB97M(2)": 7.0, "CCSD(T)": 6.8}, "spread_across_methods_in_powers_of_ten": 0.2, "at the cap that the reactants' meeting sets": ["PBE0-D3(BJ)", "r²SCAN-D4"], "in_ωB97M-V": {"set_by": "the saddle", "ΔH_kJ_per_mol": -42, "log10_of_the_prefactor_of_exp(−ΔH/RT)_per_s": 2.3}}, "300 °C": {"log10_of_the_rate_per_s": {"ωB97M-V": 6.2, "PBE0-D3(BJ)": 6.8, "r²SCAN-D4": 6.9, "ωB97M(2)": 6.2, "CCSD(T)": 6.1}, "spread_across_methods_in_powers_of_ten": 0.9, "at the cap that the reactants' meeting sets": ["r²SCAN-D4"], "in_ωB97M-V": {"set_by": "the saddle", "ΔH_kJ_per_mol": -42, "log10_of_the_prefactor_of_exp(−ΔH/RT)_per_s": 2.4}}, "400 °C": {"log10_of_the_rate_per_s": {"ωB97M-V": 5.7, "PBE0-D3(BJ)": 6.2, "r²SCAN-D4": 6.3, "ωB97M(2)": 5.7, "CCSD(T)": 5.6}, "spread_across_methods_in_powers_of_ten": 0.8, "in_ωB97M-V": {"set_by": "the saddle", "ΔH_kJ_per_mol": -41, "log10_of_the_prefactor_of_exp(−ΔH/RT)_per_s": 2.5}}}, "species": [{"species": "LaMe3", "name": "trimethyllanthanum", "formula": "C3H9La", "spin": "singlet", "starts_relaxed": {"by the learned potential": 16, "by DFT, until clearly higher": 1}, "in_PBE0-D3(BJ)": {"bonds_to_the_centre": [{"ligand": "Me", "count": 3, "distances_Å": {"La–C": 2.46}, "bond_order": 0.88, "relaxed_force_constant_N_per_m": 121, "ligand's_intrinsic_charge_e": -0.42}], "angles_degrees": {"C–La–C": [107]}, "centre's_charge_e": {"intrinsic": 1.25, "Bader": 1.88}, "dipole_moment_D": 4.67, "highest_filled_level_eV": -6.1, "orbital_gap_eV": 4.56, "zero_point_energy_kJ_per_mol": 256.8, "entropy_at_298_K_J_per_mol_K": 407, "strongest_harmonic_infrared_bands_[cm⁻¹,km/mol]": [[372, 163], [425, 178], [2980, 52], [3059, 101], [3072, 62]], "atoms_Å": "La 0.000 0.000 0.000; C 1.690 0.615 -1.678; H 1.444 1.568 -2.165; H 2.683 0.733 -1.225; H 1.797 -0.129 -2.481; C -1.655 1.818 0.066; H -1.423 2.596 -0.674; H -1.676 2.308 1.049; H -2.681 1.483 -0.141; C 1.124 -0.054 2.187; H 0.705 0.694 2.874; H 2.196 0.163 2.092; H 1.043 -1.027 2.694"}}, {"species": "NH3", "name": "ammonia", "formula": "H3N", "smiles": "N", "spin": "singlet"}, {"species": "LaMe2(NH2)", "name": "amidodimethyllanthanum", "formula": "C2H8LaN", "spin": "singlet", "starts_relaxed": {"by the learned potential": 24, "by DFT, until clearly higher": 1}, "in_PBE0-D3(BJ)": {"bonds_to_the_centre": [{"ligand": "Me", "count": 2, "distances_Å": {"La–C": 2.486}, "bond_order": 0.84, "relaxed_force_constant_N_per_m": 114, "ligand's_intrinsic_charge_e": -0.45}, {"ligand": "NH2", "count": 1, "distances_Å": {"La–N": 2.242}, "bond_order": 1.12, "relaxed_force_constant_N_per_m": 202, "ligand's_intrinsic_charge_e": -0.35}], "angles_degrees": {"C–La–C": [112], "C–La–N": [112]}, "centre's_charge_e": {"intrinsic": 1.25, "Bader": 1.96}, "dipole_moment_D": 3.75, "highest_filled_level_eV": -5.87, "orbital_gap_eV": 4.49, "zero_point_energy_kJ_per_mol": 232.7, "entropy_at_298_K_J_per_mol_K": 407, "strongest_harmonic_infrared_bands_[cm⁻¹,km/mol]": [[422, 116], [478, 178], [505, 164], [3050, 73], [3064, 62]], "atoms_Å": "La 0.000 0.000 0.000; C 0.288 -0.081 -2.468; H -0.201 0.733 -3.020; H 1.357 -0.025 -2.718; H -0.075 -1.022 -2.906; C 1.455 -1.656 1.148; H 2.470 -1.615 0.727; H 1.110 -2.690 1.004; H 1.564 -1.507 2.230; N 0.321 2.070 0.798; H 0.710 2.317 1.702; H 0.248 2.936 0.275"}}, {"species": "CH4", "name": "methane", "formula": "CH4", "smiles": "C", "spin": "singlet"}], "run_times": ["search over shapes, conformers and spins, with the learned potential OrbMol-v2, 4 runs (4 to 13 atoms): 11 to 64 s each on 4 vCPUs (AMD EPYC).", "PBE0-D3(BJ) relaxations and vibrations, in the DFT code (13 atoms): 157 s on 8 vCPUs (AMD EPYC).", "single points in four functionals, with PBE0's charges and bond orders, in the DFT code, 2 runs (13 to 17 atoms): 82 to 133 s each on 8 vCPUs (AMD EPYC).", "PBE0-D3(BJ) relaxations and vibrations, in the DFT code, 3 runs (4 to 12 atoms): 7 to 186 s each on 4 vCPUs (AMD EPYC).", "single points in four functionals, with PBE0's charges and bond orders, in the DFT code, 3 runs (4 to 12 atoms): 14 to 151 s each on 4 vCPUs (AMD EPYC).", "PBE0 single points without and with spin–orbit coupling, in the DFT code, 5 runs (4 to 17 atoms): 3 to 19 s each on 4 vCPUs (AMD EPYC).", "CCSD(T) in a triple-zeta basis, and MP2 in a quadruple-zeta one, in the DFT code, 3 runs (12 to 17 atoms): 65 to 316 s each on 16 vCPUs (AMD EPYC, Intel Xeon).", "CCSD(T) in a triple-zeta basis, and MP2 in a quadruple-zeta one, in the DFT code, 2 runs (4 to 5 atoms): 3 to 5 s each on 4 vCPUs (AMD EPYC).", "search for the saddle point, with the learned potential OrbMol-v2 (17 atoms): 224 s on 4 vCPUs (AMD EPYC).", "PBE0-D3(BJ) saddle search and vibrations, in the DFT code (17 atoms): 146 s on 8 vCPUs (AMD EPYC)."]}